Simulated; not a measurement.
{"formula": "Ca5AuGa4", "space_group": "P4/mmm", "property": "Bader charges", "method": {"name": "r²SCAN, with Bader's analysis of the density", "program": "our DFT code", "known_error": "In our tests on over 100 crystals, our DFT code's and VASP's mean charges of an element differed by 0.01 e in the median, and by about 0.3 e at most, in perchlorates, where our DFT code's match a calculation with all the electrons."}, "notes": ["Sites are numbered by element in the order of the structure's list, and are given only where an element's atoms differ by 0.05 e or more.", "A Bader charge is not an oxidation state: in a salt it's usually smaller, and in an alloy it also counts how the atoms share the space.", "Our own script averages the atoms' charges, and gives any maximum of the density on a bond between two like atoms of a non-metal or metalloid to those atoms.", "Electrons between the atoms, as in an electride, count as an atom's unless the density has a maximum there.", "The values leave out spin–orbit coupling."], "values": {"mean_charges_e": {"Ca": 1.32, "Au": -1.47, "Ga": -1.28}, "charges_of_unlike_sites_e": {"Ca1": 1.3, "Ca2": 1.3, "Ca3": 1.35}, "mean_basin_volumes_Å3": {"Ca": 14.6, "Au": 34.5, "Ga": 33.4}}, "structure": {"cell": {"a": 3.643, "c": 18.163}, "sites": [["Ca", "1a", 0, 0, 0], ["Ca", "2g", 0, 0, 0.2003], ["Ca", "2g", 0, 0, 0.4018], ["Au", "1d", 0.5, 0.5, 0.5], ["Ga", "2h", 0.5, 0.5, 0.1024], ["Ga", "2h", 0.5, 0.5, 0.2987]], "relaxed_in": "r²SCAN", "starting_structure": "a calculated one from the Alexandria database"}, "ground_state": {"method": "r²SCAN", "program": "our DFT code", "energy_above_hull_meV_per_atom": 54, "magnetic_order": "none"}, "run_times": {"this_property": ["Our DFT code, r²SCAN single point with Bader charges (10 atoms, 392 k-points): 32 s on 4 vCPUs (AMD EPYC)."]}}